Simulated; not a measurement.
{"formula": "MgRuIn4", "space_group": "I4/mcm", "property": "orbital make-up of the electronic states", "method": {"name": "r²SCAN, with Löwdin's projections of the states", "program": "our DFT code", "known_error": "In our tests on 61 crystals, our DFT code and VASP agreed within 0.05 eV on a centre and 1 point on a share nine times in ten, but another choice of orbitals often changes a share by 10 to 60% of itself, and typically moves a centre by 0.1 eV, or by 0.3 for an early metal's d and 0.7 for a metal's p."}, "notes": ["Our DFT code projects the states on free atoms' orbitals, made orthogonal by Löwdin's method, and our own script averages over energy, so counts and shares are approximate.", "A shell's centre is the mean energy of the middle 80% of its filled states, over all its element's atoms, and its marks are the means around their 10% and 90% points. Its count includes its share of the bonds, so a formally empty shell has one too.", "Energies are from the Fermi level, and states are counted down to −12 eV, or −17 for In 5s and In 5p. A shell may have gaps between its marks, so its centre is a mean and needn't be a level. Weight in a distant band can pull a mark far out, and the centre too.", "Densities of states are of both spins, and are converged to about 5%, except beside narrow peaks and in dips. Those at the Fermi level are averaged over about 0.1 eV, so beside a steep edge they take in its tail.", "The rest of the states lies in shells that aren't named, such as most elements' outer s, or in no orbital, as between the atoms. Most metals' empty p shells aren't projected on, so their neighbours' counts and shares take in part of that weight.", "These states are calculated without spin–orbit coupling, which would split In 5p."], "values": {"filled_shells": {"Ru 4d": {"electrons_per_atom": 7.7, "centre_eV": -1.79, "lower_mark_eV": -3.6, "upper_mark_eV": -0.5}, "In 5s": {"electrons_per_atom": 1.2, "centre_eV": -5.36, "lower_mark_eV": -8.5, "upper_mark_eV": -1.8}, "In 5p": {"electrons_per_atom": 2.1, "centre_eV": -3.12, "lower_mark_eV": -7.3, "upper_mark_eV": -0.5}}, "states_at_the_fermi_level_per_eV_per_atom": 0.58, "mean_states_per_eV_per_atom_in_ranges_from_the_fermi_level": {"−1.5 to 0 eV": 0.66, "−0.3 to 0 eV": 0.6, "0 to 0.3 eV": 0.53, "0 to 1.5 eV": 0.38}, "shares_at_the_fermi_level_percent": {"In 5p": 53, "Ru 4d": 31, "In 5s": 12, "the rest": 5}, "states_at_the_fermi_level_per_eV_per_atom_of_its_element": {"Ru 4d": 1.08, "In 5s": 0.1, "In 5p": 0.46}}, "structure": {"cell": {"a": 6.862, "c": 11.05}, "sites": [["Mg", "4c", 0, 0, 0], ["Ru", "4a", 0, 0, 0.25], ["In", "16l", 0.1622, 0.6622, 0.1419]], "relaxed_in": "r²SCAN", "starting_structure": "a calculated one from the Alexandria database"}, "ground_state": {"method": "r²SCAN", "program": "our DFT code", "energy_above_hull_meV_per_atom": 83, "magnetic_order": "none"}, "notes_on_the_results": {"notes": ["Within 1.5 eV of the Fermi level the density of states, per eV and atom and averaged over about 0.1 eV, is highest (1.08) at −1.40 eV. It stays above half of that from −2.73 to −1.12 eV, which reaches beyond those 1.5 eV. Within 1.5 eV of the Fermi level it is lowest (0.16) at +1.35 eV."]}, "run_times": {"this_property": ["Our DFT code, r²SCAN single point with density of states (12 atoms, 7×7×7 k-mesh, 12×12×12 k-mesh for the density of states): 21 s on 16 vCPUs (AMD EPYC)."]}}